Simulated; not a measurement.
{"formula": "Th9PaO20", "space_group": "P-1", "property": "band gap", "method": {"name": "HSE06, without phonons or spin–orbit coupling", "program": "dft", "known_error": "In our tests on four magnetic dioxides of actinides, HSE06 missed the measured gap by 0.3 eV on average."}, "notes": ["Whether the gap is direct is left open, since the calculated cell is nearly 10 copies of a smaller one, whose bands it folds together.", "Spin–orbit coupling, which is left out, splits a partly filled f shell, and may change this gap markedly.", "The remaining notes are on the crystal's structure and ground state.", "Few compounds of Pa have been made, so a missing competing phase is likelier than usual.", "A partly filled 5f shell has several states in r²SCAN, and a calculation can end in one that is up to 0.1 eV per atom above the lowest, with another gap and another ranking of the magnetic orders.", "r²SCAN puts the filled 5f levels of protactinium too high and the empty ones too low, so the real gap may be much wider than r²SCAN's, as it was by 1.5 to 2 eV in our tests of three dioxides.", "r²SCAN can choose the wrong magnetic order, or give one to a crystal that really has none."], "caution": "The crystal's structure or ground state is in some doubt; see the notes after the results.", "values": {"band_gap_eV": 2.29, "gap_type": null, "least_direct_gap_eV": null, "band_gap_with_spin_orbit_eV": null, "sizes_of_the_largest_moments_within_atomic_spheres_μB": {"Pa": 0.8}}, "structure": {"cell": {"a": 6.853, "b": 7.909, "c": 8.842, "alpha": 103.08, "beta": 97.5, "gamma": 106.7}, "sites": [["Th", "1a", 0, 0, 0], ["Th", "2i", 0.1992, 0.3994, 0.3994], ["Th", "2i", 0.1997, 0.8992, 0.3992], ["Th", "2i", 0.4006, 0.3012, 0.801], ["Th", "2i", 0.3994, 0.7997, 0.8004], ["Pa", "1c", 0, 0.5, 0], ["O", "2i", 0.0509, 0.2298, 0.854], ["O", "2i", 0.0517, 0.7244, 0.8499], ["O", "2i", 0.1509, 0.6751, 0.5485], ["O", "2i", 0.1494, 0.1748, 0.5508], ["O", "2i", 0.2467, 0.6211, 0.2452], ["O", "2i", 0.2484, 0.1239, 0.25], ["O", "2i", 0.3491, 0.5756, 0.9495], ["O", "2i", 0.3494, 0.0753, 0.9498], ["O", "2i", 0.451, 0.0262, 0.6499], ["O", "2i", 0.451, 0.5249, 0.6498]], "relaxed_in": "r²SCAN", "starting_structure": "a guess, made by putting other elements into another crystal's structure, and relaxing or resizing it with learned potentials"}, "ground_state": {"method": "r²SCAN", "program": "dft", "energy_above_hull_meV_per_atom": 5, "band_gap_eV": 0.67, "band_gap_with_spin_orbit_eV": 0.54, "magnetic_order": "ferromagnetic", "kind_of_order_is_decided_in_this_method": false}, "notes_on_the_results": {"notes": ["HSE06 with spin–orbit coupling isn't set up here for magnets. The change that the coupling makes in r²SCAN would leave a gap of 2.16 eV, but what it does to this partly filled shell there needn't hold in HSE06.", "The remaining notes are on the crystal's structure and ground state.", "The ground state's moments on protactinium are the spins alone, without the orbital moments that spin–orbit coupling brings. The real moments on protactinium, and their order, may be quite different, or they may vanish.", "The magnetic order is undecided, since the lowest states are too close to rank with confidence."]}, "run_times": {"this_property": ["HSE06 single point with band energies, 2 runs (30 atoms, 18 k-points, bands at 6 k-points, spin-polarised): 17 to 24 min each on 16 vCPUs (Intel Xeon).", "PBEsol+U single point, 2 runs (30 atoms, 8 k-points, spin-polarised): 46 s to 13 min each on 4 vCPUs (Intel Xeon).", "PBEsol+U search for the lowest filling of the orbitals (30 atoms, 8 k-points, spin-polarised, light settings): 18 min on 4 vCPUs (Intel Xeon).", "Together these used 13 vCPU-hours."]}}